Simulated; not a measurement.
{"material": "amorphous Si₇₃Al₁₅Na₁₂ oxide", "nominal_atomic_percent": {"Al": 5.46, "Na": 4.37, "O": 63.57, "Si": 26.59}, "how_its_cells_were_made": "The learned potential PET-MAD-S 1.6 cooled 6 melts of about 102 atoms (starting temperature 4200 to 4500 K) at 92 to 99 K/ps, with its pressure corrected to DFT's, to 45% of their starting temperature, and then to 300 K in a few ps. VASP, in r²SCAN+rVV10 without spin, then relaxed each glass's atoms and volume at 0 K. Springs kept the hot anions from pairing. So fast a quench leaves more disorder than a real glass has, and the composition may really crystallise or unmix.", "cell": "Number 5 of 6. One cell's values scatter about the glass's.", "atoms_in_the_cell": {"Al": 6, "Na": 4, "O": 65, "Si": 27}, "structure": {"method": "A learned potential's quench, last relaxed in r²SCAN+rVV10 by our DFT code.", "cubic_cell_side_angstrom": 11.71, "positions_angstrom": {"Al": [[6.4, 11.62, 8.81], [4.25, 4.96, 2.3], [8.81, 8.97, 1.58], [6.95, 9.14, 8.85], [8.87, 5.94, 1.92], [6.19, 9.5, 11.49]], "Na": [[6.36, 2.23, 6.85], [9.09, 9.36, 6.95], [9.21, 3.81, 10.99], [7.34, 4.33, 4.26]], "O": [[10.78, 3.89, 7.24], [8.84, 7.33, 0.71], [6.6, 1.64, 9.13], [3.98, 3.53, 6.24], [5.24, 10.88, 0.95], [4.55, 7.56, 4.91], [2.79, 5.77, 5.45], [4.45, 1.25, 2.06], [4.88, 6.33, 10.14], [3.43, 6.35, 2.88], [10.14, 9.75, 0.91], [7.23, 9.7, 1.31], [8.21, 3.23, 6.13], [7.65, 10.59, 8.12], [3.05, 8.33, 9.97], [5.56, 4.91, 1.17], [6.98, 8.41, 5.09], [0.56, 0.86, 11.36], [8.3, 6.01, 10.07], [2.99, 6.53, 0.17], [0.13, 9.5, 3.0], [5.34, 1.92, 4.49], [2.78, 2.64, 4.14], [9.82, 5.04, 5.09], [11.14, 0.21, 1.92], [0.62, 7.26, 11.05], [1.63, 10.6, 9.81], [6.65, 0.15, 2.98], [11.62, 5.84, 8.96], [4.84, 9.97, 5.81], [2.91, 9.69, 7.7], [4.99, 8.31, 0.08], [10.45, 5.32, 2.01], [5.36, 8.87, 8.16], [11.6, 6.34, 6.45], [4.91, 4.34, 3.86], [4.93, 3.68, 9.59], [2.0, 8.02, 4.24], [3.14, 3.75, 1.78], [1.55, 1.67, 1.97], [9.37, 7.58, 5.48], [4.96, 1.5, 11.19], [5.44, 9.51, 3.3], [8.05, 6.5, 3.37], [0.99, 10.19, 0.64], [6.14, 10.54, 10.16], [11.08, 2.85, 1.02], [1.06, 7.35, 1.84], [4.93, 11.52, 7.86], [11.31, 7.05, 3.93], [0.74, 8.39, 8.71], [8.83, 8.96, 3.29], [6.91, 3.16, 11.28], [10.11, 7.85, 9.98], [7.82, 7.74, 8.15], [8.88, 5.46, 7.5], [0.77, 3.91, 2.99], [8.15, 4.55, 1.23], [3.87, 5.49, 7.92], [1.59, 4.45, 7.33], [0.86, 4.99, 0.57], [2.98, 0.01, 0.06], [6.66, 2.69, 2.24], [6.45, 5.34, 8.3], [7.57, 8.57, 10.58]], "Si": [[11.44, 10.33, 1.65], [9.35, 4.25, 6.49], [4.36, 0.54, 0.6], [1.54, 11.26, 11.26], [8.73, 7.45, 10.73], [7.83, 6.18, 8.45], [3.19, 6.9, 4.35], [5.44, 8.87, 4.82], [6.73, 3.85, 1.05], [8.27, 7.84, 4.28], [5.83, 2.49, 10.25], [3.98, 7.41, 10.94], [6.15, 10.49, 2.28], [1.42, 6.52, 0.52], [2.1, 3.0, 2.71], [5.78, 1.54, 2.96], [0.13, 5.11, 7.51], [4.22, 3.15, 4.67], [11.6, 4.3, 1.68], [2.12, 9.24, 9.03], [5.01, 5.21, 9.02], [11.63, 7.33, 9.63], [0.19, 1.42, 1.14], [4.51, 10.02, 7.42], [3.05, 4.81, 6.72], [10.57, 6.48, 5.22], [0.72, 8.0, 3.25]]}}, "density": {"method": "The volume that VASP's r²SCAN+rVV10 gave after the learned potential's quench.", "known_error": "It was 4% from the measured density (root mean square) in 45 oxide glasses and dense films.", "caution": "Some of these results are doubtful; see the notes after them.", "g_per_cm3": 2.12, "notes_on_the_results": {"caution": ["In this cell, 11% of the volume lies over 2.2 Å from any atom, where another cell of this glass has 3%. Such holes can put the density, the conductivity and the dielectric constants far under a dense film's."]}}, "thermal_conductivity": {"method": "Calculated by the harmonic theory of Allen and Feldman, in r²SCAN+rVV10 without spin, by our plane-wave PAW DFT code. That relaxed the cell's atoms again at its volume, to 0.003 eV/Å, and found its force constants by perturbation theory, at 500 eV and Γ. They were interpolated to 4×4×4 wavevectors, with the long-ranged forces of the Born charges. A mode's diffusivity sums its couplings to the others by the heat flux, and we gave that sum's delta function a Gaussian's standard deviation of 1.4 meV, which is four spacings of the lower half of the modes. The modes have Bose–Einstein statistics, and the structure is frozen at every temperature. Anharmonicity, the long free paths of sound waves, any electrons' heat and a film's interfaces are left out.", "known_error": "It usually reads low, and it failed its check on films. For about 55 bulk oxide glasses at room temperature, it gave a median 0.8 of the measured value, and 0.65 to 1.1 for eight in ten. About a quarter of those were measured as diffusivities, which we multiplied by our own heat capacities. For 19 oxide and nitride films the median was 0.8 too, but that range was 0.5 to 1.6, and it predicted the changes between one laboratory's films no better than assuming none. In–Zn and In–Ga–Zn oxides read 0.45 to 0.75, and no oxide of Hf or Zr could be checked. Other temperatures are nearly unchecked, and the cold values can be much lower still, as Si₃N₄'s was at 100 K.", "at_300_k_w_per_m_k": 0.783, "along_x_y_and_z_at_300_k_w_per_m_k": [0.828, 0.81, 0.711], "by_temperature_w_per_m_k": {"100 K": 0.384, "150 K": 0.537, "200 K": 0.644, "250 K": 0.723, "300 K": 0.783, "400 K": 0.865, "500 K": 0.917, "600 K": 0.951}}, "dielectric_response": {"method": "Perturbation theory in r²SCAN+rVV10 by our DFT code, on a shifted 2×2×2 mesh, with the ions' part from the harmonic modes at Γ. One soft mode can dominate that part in a cell.", "known_error": "These weren't themselves checked against measurements. In 356 oxide cells both constants were a median 2% above those of a method in VASP, whose static constant erred by about 25% against measured oxides. That one was 1.6 to 1.8 times too high for five of nine films with much La or Zr, and only 0.4 to 0.6 of the four highest measured constants, those of Nb₂O₅, SrTa₂O₆, LaLuO₃ and a bismuth borate.", "electronic_dielectric_constant": 2.08, "static_dielectric_constant": 4.73, "mean_born_charges_e": {"Al": 2.52, "Na": 1.11, "O": -1.59, "Si": 3.1}}, "run_times": ["r²SCAN+rVV10 relaxation, perturbation theory with a field and Allen–Feldman sums in our DFT code (102 atoms): 800 s on 16 vCPUs (AMD EPYC)."]}